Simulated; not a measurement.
{"material": "Pd(111) on RuO₂(100) (rutile structure)", "family": "metal films on metallic oxides", "design": {"metal": "Pd(111)", "substrate": "RuO2(100)"}, "interface": "Pd(111) on RuO₂(100) (rutile structure)", "metal_structure": "fcc", "model": "A clean film on a clean face, at 0 K. It is strained to a common cell with at least six of its atoms to a layer, and never to a smaller one or a multiple of that, even where the two lattices match, so it usually meets the face at many different sites. The work of adhesion is the work to part them, or twice the metal's surface energy if that is less. The contact angle follows from it by the Young–Dupré equation.", "method": "r²SCAN+rVV10 with PAW at 450 eV, in the DFT code. The learned potential PET-MAD searched for the face's reconstruction and the film's placing, and DFT relaxed the lowest that it found, with the ceramic's lower half held and the film's outer layers rigid. There is no dipole correction. Each material's crystal and surface energy, and an insulator's band edges, were calculated once beforehand, and aren't among this design's timed runs.", "check_against_measurements": {"summary": "No measurement of wetting was found for these crystals, so the values are unchecked. On insulating oxides and halides, the same method's changes were 0.73 J/m² off, against 0.84 for predicting none.", "properties": {}}, "caution": "Some of these results are doubtful; see the notes after them.", "work_of_adhesion_J_per_m2": 1.9, "work_to_part_J_per_m2": 1.9, "work_to_part_before_sides_relax_J_per_m2": 2.44, "work_to_part_by_PET_MAD_J_per_m2": 1.39, "contact_angle_degrees": 90, "metal_surface_energy_J_per_m2": 1.89, "ceramic_surface_energy_mean_of_both_faces_J_per_m2": 2.04, "first_layer_above_highest_ceramic_atom_angstrom": 1.57, "first_layer_to_nearest_ceramic_atom": {"Pd–O": {"least_angstrom": 1.97, "mean_angstrom": 2.28}, "Pd–Ru": {"least_angstrom": 2.58, "mean_angstrom": 2.94}}, "in_the_top_angstrom_of_a_cell_of_the_bare_face": "1 O and 1 Ru", "area_angstrom2": 69.3, "film_principal_strains": [0.0678, -0.0101], "angle_as_laid_between_film_shortest_in_plane_bond_and_face_shortest_repeat_degrees": 17.7, "k_mesh": [4, 3, 1], "crystals": ["RuO₂ is indexed in P42/mnm, with a = 4.467 Å, c = 3.104 Å, as DFT relaxed it. It started from the Crystallography Open Database's entry 9007541, which PET-MAD relaxed first."], "structure_relaxed_by_PET_MAD": {"cell_angstrom": [[-4.467, -6.208, 0.0], [8.934, -3.104, 0.0], [0.0, 0.0, 27.885]], "elements": ["O", "O", "O", "O", "O", "Ru", "Ru", "Ru", "Ru", "Ru", "O", "O", "O", "O", "O", "O", "O", "O", "O", "O", "Ru", "Ru", "Ru", "Ru", "Ru", "O", "O", "O", "O", "O", "O", "O", "O", "O", "O", "Ru", "Ru", "Ru", "Ru", "Ru", "O", "O", "O", "O", "O", "O", "O", "O", "O", "O", "Ru", "Ru", "Ru", "Ru", "Ru", "O", "O", "O", "O", "O", "Pd", "Pd", "Pd", "Pd", "Pd", "Pd", "Pd", "Pd", "Pd", "Pd", "Pd", "Pd", "Pd", "Pd", "Pd", "Pd", "Pd", "Pd", "Pd", "Pd", "Pd", "Pd", "Pd", "Pd", "Pd", "Pd", "Pd", "Pd", "Pd", "Pd", "Pd", "Pd", "Pd", "Pd", "Pd", "Pd", "Pd", "Pd", "Pd", "Pd"], "positions_angstrom": [[1.615, -6.206, 5.5], [-2.852, -6.206, 5.5], [1.615, -3.102, 5.5], [6.082, -6.206, 5.5], [6.082, -3.102, 5.5], [2.159, -4.654, 6.453], [-2.308, -4.654, 6.453], [2.159, -1.551, 6.453], [6.626, -4.654, 6.453], [2.159, -7.758, 6.453], [3.14, -6.207, 7.292], [-1.327, -6.207, 7.292], [3.14, -3.103, 7.292], [-1.327, -3.103, 7.292], [7.607, -3.103, 7.292], [0.869, -4.655, 7.823], [5.336, -7.759, 7.823], [0.869, -1.552, 7.823], [5.336, -4.655, 7.823], [0.869, -7.759, 7.823], [4.467, -6.207, 8.686], [0.0, -6.207, 8.686], [4.467, -3.104, 8.686], [-0.0, -3.104, 8.686], [4.467, -9.311, 8.686], [3.598, -4.656, 9.564], [-0.869, -4.656, 9.564], [3.598, -1.552, 9.564], [-0.869, -1.552, 9.564], [3.598, -7.76, 9.564], [1.344, -6.21, 10.105], [-3.116, -6.209, 10.1], [1.346, -3.106, 10.102], [5.82, -6.212, 10.096], [5.812, -3.101, 10.1], [2.236, -4.66, 10.97], [-2.217, -4.658, 10.965], [2.245, -1.55, 10.965], [6.711, -4.655, 10.957], [2.242, -7.76, 10.966], [3.141, -6.22, 11.78], [-1.319, -6.213, 11.789], [3.133, -3.099, 11.783], [-1.321, -3.095, 11.766], [7.611, -3.099, 11.784], [0.918, -4.666, 12.427], [5.406, -7.764, 12.402], [0.927, -1.557, 12.41], [5.375, -4.654, 12.387], [0.936, -7.762, 12.457], [4.447, -6.208, 13.185], [-0.02, -6.211, 13.231], [4.416, -3.126, 13.188], [-0.039, -3.101, 13.203], [8.911, -3.111, 13.176], [3.466, -4.692, 13.91], [-0.987, -4.622, 13.916], [3.543, -1.557, 14.067], [-0.983, -1.541, 13.998], [3.677, -7.783, 14.108], [1.518, -3.236, 15.699], [2.442, -0.471, 15.726], [-1.112, -3.969, 15.807], [4.29, -2.539, 15.808], [0.763, -6.017, 15.73], [6.064, -4.84, 15.562], [6.892, -2.02, 15.73], [3.386, -5.245, 15.828], [8.746, -4.217, 15.801], [5.141, -7.589, 15.677], [0.476, -4.418, 17.974], [1.339, -1.621, 17.953], [-2.266, -5.066, 17.936], [3.143, -3.742, 18.003], [4.054, -0.964, 17.987], [4.948, -5.949, 17.92], [5.833, -3.188, 17.895], [2.289, -6.572, 17.946], [7.586, -5.403, 17.937], [8.489, -2.57, 17.962], [-0.648, -5.595, 20.138], [0.246, -2.801, 20.138], [1.139, -0.008, 20.138], [2.032, -4.974, 20.138], [2.926, -2.181, 20.138], [3.819, -7.147, 20.138], [4.712, -4.353, 20.138], [5.606, -1.56, 20.138], [6.499, -6.526, 20.138], [7.393, -3.732, 20.138], [1.734, -3.319, 22.385], [2.628, -0.525, 22.385], [-0.946, -3.939, 22.385], [4.415, -2.698, 22.385], [0.841, -6.112, 22.385], [6.201, -4.87, 22.385], [7.095, -2.077, 22.385], [3.521, -5.491, 22.385], [8.882, -4.25, 22.385], [5.308, -7.664, 22.385]]}, "structure_relaxed_by_DFT": {"cell_angstrom": [[-4.467, -6.208, 0.0], [8.934, -3.104, 0.0], [0.0, 0.0, 27.885]], "elements": ["O", "O", "O", "O", "O", "Ru", "Ru", "Ru", "Ru", "Ru", "O", "O", "O", "O", "O", "O", "O", "O", "O", "O", "Ru", "Ru", "Ru", "Ru", "Ru", "O", "O", "O", "O", "O", "O", "O", "O", "O", "O", "Ru", "Ru", "Ru", "Ru", "Ru", "O", "O", "O", "O", "O", "O", "O", "O", "O", "O", "Ru", "Ru", "Ru", "Ru", "Ru", "O", "O", "O", "O", "O", "Pd", "Pd", "Pd", "Pd", "Pd", "Pd", "Pd", "Pd", "Pd", "Pd", "Pd", "Pd", "Pd", "Pd", "Pd", "Pd", "Pd", "Pd", "Pd", "Pd", "Pd", "Pd", "Pd", "Pd", "Pd", "Pd", "Pd", "Pd", "Pd", "Pd", "Pd", "Pd", "Pd", "Pd", "Pd", "Pd", "Pd", "Pd", "Pd", "Pd"], "positions_angstrom": [[1.615, -6.206, 5.5], [-2.852, -6.206, 5.5], [1.615, -3.102, 5.5], [6.082, -6.206, 5.5], [6.082, -3.102, 5.5], [2.159, -4.654, 6.453], [-2.308, -4.654, 6.453], [2.159, -1.551, 6.453], [6.626, -4.654, 6.453], [2.159, -7.758, 6.453], [3.14, -6.207, 7.292], [-1.327, -6.207, 7.292], [3.14, -3.103, 7.292], [-1.327, -3.103, 7.292], [7.607, -3.103, 7.292], [0.869, -4.655, 7.823], [5.336, -7.759, 7.823], [0.869, -1.552, 7.823], [5.336, -4.655, 7.823], [0.869, -7.759, 7.823], [4.467, -6.207, 8.686], [0.0, -6.207, 8.686], [4.467, -3.104, 8.686], [0.0, -3.104, 8.686], [4.467, -9.311, 8.686], [3.598, -4.656, 9.564], [-0.869, -4.656, 9.564], [3.598, -1.552, 9.564], [-0.869, -1.552, 9.564], [3.598, -7.76, 9.564], [1.339, -6.21, 10.089], [-3.12, -6.202, 10.086], [1.344, -3.104, 10.084], [5.817, -6.206, 10.082], [5.811, -3.1, 10.085], [2.224, -4.656, 10.954], [-2.225, -4.653, 10.955], [2.24, -1.543, 10.949], [6.712, -4.653, 10.944], [2.237, -7.76, 10.951], [3.13, -6.218, 11.753], [-1.318, -6.205, 11.761], [3.129, -3.094, 11.744], [-1.323, -3.094, 11.743], [7.616, -3.101, 11.759], [0.929, -4.654, 12.402], [5.412, -7.754, 12.384], [0.945, -1.556, 12.38], [5.387, -4.65, 12.359], [0.956, -7.758, 12.425], [4.434, -6.192, 13.148], [-0.004, -6.21, 13.197], [4.414, -3.129, 13.139], [-0.036, -3.084, 13.18], [8.92, -3.112, 13.154], [3.403, -4.673, 13.824], [-1.006, -4.624, 13.847], [3.495, -1.548, 13.986], [-1.034, -1.536, 13.949], [3.674, -7.77, 14.073], [1.49, -3.233, 15.588], [2.414, -0.473, 15.627], [-1.138, -3.971, 15.709], [4.276, -2.505, 15.697], [0.763, -6.017, 15.651], [6.029, -4.829, 15.478], [6.879, -2.026, 15.663], [3.381, -5.227, 15.717], [8.716, -4.224, 15.719], [5.116, -7.611, 15.612], [0.459, -4.41, 17.874], [1.331, -1.62, 17.858], [-2.275, -5.069, 17.824], [3.122, -3.745, 17.89], [4.037, -0.969, 17.878], [4.938, -5.948, 17.815], [5.812, -3.18, 17.793], [2.278, -6.564, 17.842], [7.579, -5.398, 17.838], [8.484, -2.571, 17.872], [-0.646, -5.607, 20.024], [0.247, -2.814, 20.024], [1.14, -0.02, 20.024], [2.034, -4.986, 20.024], [2.927, -2.193, 20.024], [3.821, -7.159, 20.024], [4.714, -4.366, 20.024], [5.608, -1.572, 20.024], [6.501, -6.538, 20.024], [7.394, -3.745, 20.024], [1.736, -3.331, 22.271], [2.63, -0.537, 22.271], [-0.944, -3.952, 22.271], [4.416, -2.71, 22.271], [0.843, -6.124, 22.271], [6.203, -4.883, 22.271], [7.096, -2.089, 22.271], [3.523, -5.504, 22.271], [8.883, -4.262, 22.271], [5.31, -7.676, 22.271]]}, "notes_on_the_results": {"known_limit": "The work to part is the strained film's, while the metal's surface energy is the unstrained one. The contact angle, the cap on the work of adhesion and any interface energy therefore mix the two, and may be biased where the strain changes the film's area by over 5%, as it does in this cell. The size of that bias wasn't calculated. There is no Hubbard U, and no spin unless the metal is a magnet, so the oxide's metal ions at the cut face may be poorly described. "}, "run_times": ["search of a film's placings with PET-MAD (100 atoms): 57 s on 16 vCPUs (AMD EPYC).", "r²SCAN+rVV10 relaxation of a slab, 5 runs (40 to 100 atoms): 28 to 316 s each on 16 vCPUs (AMD EPYC, Intel Xeon)."]}